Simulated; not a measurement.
{"formula": "Ag3Te2Cl2", "space_group": "C2/m", "property": "orbital make-up of the electronic states", "method": {"name": "r²SCAN+rVV10, with Löwdin's projections of the states", "program": "our DFT code", "known_error": "In our tests on 61 crystals, our DFT code and VASP agreed within 0.05 eV on a centre and 1 point on a share nine times in ten, but another choice of orbitals often changes a share by 10 to 60% of itself, and typically moves a centre by 0.1 eV, or by 0.3 for an early metal's d and 0.7 for a metal's p."}, "notes": ["Our DFT code projects the states on free atoms' orbitals, made orthogonal by Löwdin's method, and our own script averages over energy, so counts and shares are approximate.", "A shell's centre is the mean energy of the middle 80% of its filled states, over all its element's atoms, and its marks are the means around their 10% and 90% points. Its count includes its share of the bonds, so a formally empty shell has one too.", "Energies are from the Fermi level, and states are counted down to −12 eV, or −17 for Te 5s, Te 5p and Cl 3p. A shell may have gaps between its marks, so its centre is a mean and needn't be a level. Weight in a distant band can pull a mark far out, and the centre too.", "Densities of states are of both spins, and are converged to about 5%, except beside narrow peaks and in dips. Those at the Fermi level are averaged over about 0.1 eV, so beside a steep edge they take in its tail.", "The rest of the states lies in shells that aren't named, such as most elements' outer s, or in no orbital, as between the atoms. Most metals' empty p shells aren't projected on, so their neighbours' counts and shares take in part of that weight.", "These states are calculated without spin–orbit coupling, which would split Te 5p."], "structure": {"cell": {"a": 14.812, "b": 4.011, "c": 7.046, "beta": 124.33}, "sites": [["Ag", "2a", 0, 0, 0], ["Ag", "4i", 0.2942, 0, 0.3137], ["Te", "4i", 0.0856, 0, 0.7242], ["Cl", "4i", 0.3484, 0, 0.7466]], "relaxed_in": "r²SCAN+rVV10", "starting_structure": "a calculated one from the Alexandria database"}, "values": {"filled_shells": {"Ag 4d": {"electrons_per_atom": 9.8, "centre_eV": -3.68, "lower_mark_eV": -5.0, "upper_mark_eV": -2.2}, "Te 5s": {"electrons_per_atom": 1.9, "centre_eV": -11.48, "lower_mark_eV": -12.8, "upper_mark_eV": -7.6}, "Te 5p": {"electrons_per_atom": 4.3, "centre_eV": -3.05, "lower_mark_eV": -5.5, "upper_mark_eV": -0.5}, "Cl 3p": {"electrons_per_atom": 5.6, "centre_eV": -3.87, "lower_mark_eV": -5.5, "upper_mark_eV": -1.6}}, "states_at_the_fermi_level_per_eV_per_atom": 0.31, "mean_states_per_eV_per_atom_in_ranges_from_the_fermi_level": {"−1.5 to 0 eV": 0.41, "−0.3 to 0 eV": 0.36, "0 to 0.3 eV": 0.21, "0 to 1.5 eV": 0.16}, "shares_at_the_fermi_level_percent": {"Te 5p": 56, "Ag 4d": 22, "Cl 3p": 14, "the rest": 7}, "states_at_the_fermi_level_per_eV_per_atom_of_its_element": {"Ag 4d": 0.15, "Te 5s": 0.005, "Te 5p": 0.61, "Cl 3p": 0.16}}, "ground_state": {"method": "r²SCAN+rVV10", "program": "our DFT code", "energy_above_hull_meV_per_atom": 36, "magnetic_order": "none"}, "notes_on_the_results": {"notes": ["Within 1.5 eV of the Fermi level the density of states, per eV and atom and averaged over about 0.1 eV, is highest (0.69) at the lower end of that range. Within 1.5 eV of the Fermi level it is lowest (0.091) at +0.40 eV."]}, "run_times": {"this_property": ["Our DFT code, r²SCAN+rVV10 single point with density of states (7 atoms, 486 k-points, 3,179-point k-mesh for the density of states): 63 s on 16 vCPUs (Intel Xeon)."]}}